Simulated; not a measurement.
{"formula": "Cu3Te2", "space_group": "P2_1/m", "property": "optical response and colour of a metal", "method": {"name": "r²SCAN", "program": "dft", "known_error": "In our tests on 21 metals, its reflectance near 633 nm missed the measured one by 4 percentage points in the median, but by 19 to 28 in copper, TiN and AuAl₂, and in an earlier test by 38 in VN."}, "notes": ["The spectrum is that of independent particles, without local fields or spin–orbit coupling. The free electrons' damping isn't calculated, but taken as 0.1 eV. The transitions between bands are smeared by 0.1 eV, and their lifetimes, which would smooth peaks and dips, are left out.", "A reflectance is a flat surface's at normal incidence, and the colour is that of its mirror reflection in daylight. They and ε are means over polarisations. The film is free-standing and has that mean ε, and the sunlight is AM1.5G. The sphere is far smaller than the wavelength, and a value for a range is a mean over photon energy. The dip is the lowest clear local minimum from 390 to 750 nm, and its place is only rough.", "r²SCAN puts the filled d bands of Cu too high, so any transitions from them begin too low, in a true metal by some tenths of an eV.", "The lowest plasmon is taken as the first energy at which ε₁ rises through zero with an ε₂ under 2, or under 5 if that zero is sharp. The strongest peak of energy loss can lie far higher. Over 8 eV ε₁ often grazes zero, so the plasmon can be many eV wide, and another zero could have counted. Its energy hasn't been tested against measurement."], "values": {"unscreened_plasma_energy_of_free_electrons_eV": 3.45, "least_unscreened_plasma_energy_over_polarisations_eV": 2.2, "polarisation_of_plasmon_and_onset": "in the direction in which the crystal conducts best", "lowest_plasmon_eV": 15.6, "interband_onset_eV": null, "reflectance_percent": {"450 nm": 37, "550 nm": 31, "633 nm": 24, "650 nm": 23}, "permittivity_at_633_nm": {"ε1": 8.2, "ε2": 4.5}, "dip_in_reflectance": {"wavelength_nm": 660, "reflectance_percent": 23}, "interband_ε2": {"0.5 eV": 37, "0.75 eV": 22, "1 eV": 13, "1.25 eV": 7.0, "1.5 eV": 4.4, "2 eV": 4.9, "3 eV": 11, "5 eV": 8.9}, "colour_CIELAB": {"L*": 62, "a*": -3, "b*": -8, "C*": 9}, "sunlight_absorbed_by_an_opaque_piece_percent": 56, "daylight_through_a_10_nm_film_percent": 46, "width_of_hyperbolic_range_eV": 0.04, "absorption_of_a_small_sphere_in_water_um2_per_um3": {"400 to 700 nm": 9.6, "700 to 1350 nm": 14}, "mean_interband_ε2_from_800_to_2500_nm": 15}, "structure": {"cell": {"a": 6.288, "b": 3.999, "c": 7.894, "beta": 90.19}, "sites": [["Cu", "2e", 0.0053, 0.25, 0.1302], ["Cu", "2e", 0.7287, 0.25, 0.3676], ["Cu", "2e", 0.994, 0.25, 0.6218], ["Te", "2e", 0.2707, 0.25, 0.879], ["Te", "2e", 0.2875, 0.25, 0.3739]], "relaxed_in": "r²SCAN", "starting_structure": "a calculated one from the Alexandria database"}, "ground_state": {"method": "r²SCAN", "program": "dft", "energy_above_hull_meV_per_atom": 24, "magnetic_order": "none"}, "notes_on_the_results": {"notes": ["The free electrons' plasma energy is 3.45 eV (4.0 along c, 3.8 along b and 2.2 along a). The plasmon is given for light polarised in the direction in which the crystal conducts best. That polarisation's ε₁ first rises through zero at 1.70 eV, but with an ε₂ of 4.0 that is too damped to count as a plasmon. With such a loss a zero counts only if its width is under a fifth of its energy, and this one's width is 1.02 eV. The lowest zero that is sharp, or has little loss, is the plasmon at 15.60 eV.", "Up to 8 eV, the mean ε₂ of the transitions between bands has a local peak of 12 at 4.2 eV. For light polarised in the direction in which the crystal conducts best, the ε₂ of the transitions between bands is already over 1 at 0.3 eV, the lowest energy that is looked at, so no onset is given. A clear window, in which it stays under 1 just above the plasmon, is looked for only where the plasmon lies under 5 eV.", "At 633 nm, by axis, ε is 2.7 + 2.4i along c, 4.6 + 3.1i along b and 17 + 7.9i along a. Depending on the polarisation, the reflectance runs from 13 to 40%, a contrast of 27 points.", "Between 0.5 and 5 eV, a small sphere of it in water absorbs with its most prominent peak at 1.50 eV, where its cross-section for each volume is 33 μm² per μm³ and ε is −3.3 + 3.2i for the polarisation that absorbs most. By 5 eV that cross-section has risen further, to 51. The sphere's plasmon needs ε₁ near −3.5 and a small ε₂.", "From 5.53 eV to 6.44 eV, ε₁ is negative for one polarisation and positive for another, and that is the widest of several such stretches. But to count as hyperbolic it has to be larger in size than ε₂ in both, and no such range is 0.05 eV wide. Within that stretch it comes nearest at 6.16 eV, where ε is −1.6 + 7.8i at 8° from c and 1.7 + 8.2i nearly perpendicular to the bc plane.", "The remaining notes are on the crystal's structure and ground state.", "Another structure of this formula, one built by analogy with a form of Cu₃Se₂, in space group P-42_1m, lies 12 meV per atom below the crystal."]}, "run_times": {"this_property": ["r²SCAN single point with independent-particle optics (10 atoms, 280 k-points, 140-point k-mesh for the optics, 148 bands, k·p interpolation between the k-points): 88 s on 4 vCPUs (AMD EPYC)."]}}